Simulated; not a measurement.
{"formula": "Li6PdH8", "space_group": "Fm-3m", "property": "relaxed structure and formation energy", "method": {"name": "r²SCAN", "program": "dft", "known_error": "On compounds other than oxides and halides in our tests, it missed measured formation enthalpies by 0.06 eV per atom and volumes by 1.6% on average. Its competing phases and elements may have used any of our builds. Put on one zero, their energies agreed within 0.13 meV per atom in nine of ten, but about one magnetic run in fifty ended in another state."}, "notes": ["A learned potential took the relaxation's first steps, and DFT finished it. No distortion of lower symmetry was looked for, except any that an order of spins or orbitals brings, so the crystal may be unstable against one.", "The hull is built from a list of measured and predicted phases of these elements, in the same method. Most of those were relaxed by a learned potential and then loosely by DFT, which in a few left the potential's cell as it was.", "In our tests the cohesive energies of 22 transition metals missed by 0.4 eV per atom on average, and a compound carries its elements' errors in proportion.", "The states at the Fermi level are averaged over about 0.1 eV.", "The formation energy leaves out zero-point energy, which matters with so much hydrogen.", "A label such as H1 counts that element's sites, in the structure's order.", "The formation energy is relative to bcc Li, fcc Pd (ferromagnetic in r²SCAN, unlike the real metal; the moments lower that metal by about 10 meV per Pd atom) and H₂ molecules.", "Our list of phases has no other structure of this formula, so none was compared."], "caution": "Some of these results are doubtful; see the notes after them.", "structure": {"cell": {"a": 8.031}, "sites": [["Li", "24d", 0, 0.25, 0.25], ["Pd", "4a", 0, 0, 0], ["H", "8c", 0.25, 0.25, 0.25], ["H", "24e", 0.2213, 0, 0]], "relaxed_in": "r²SCAN", "before_relaxation": {"source": "a calculated one, made by putting other elements into a structure from the Materials Project or the Crystallography Open Database and relaxing it with the learned potential PET-OMat", "space_group": "Fm-3m", "cell": {"a": 8.019}, "sites": [["Li", "24d", 0, 0.25, 0.25], ["Pd", "4a", 0, 0, 0], ["H", "8c", 0.25, 0.25, 0.25], ["H", "24e", 0.2235, 0, 0]]}}, "values": {"formation_energy_eV_per_atom": -0.355, "energy_above_hull_meV_per_atom": 61, "cohesive_energy_eV_per_atom": 2.51, "band_gap_eV": 0.0, "states_at_fermi_level_per_eV_per_atom": 0.1, "unenhanced_sommerfeld_coefficient_mJ_per_K2_per_mol_of_atoms": 0.23, "density_g_per_cm3": 2.0, "volume_Å3_per_atom": 8.63, "magnetic_order": "antiferromagnetic", "kind_of_order_is_decided_in_this_method": true, "net_moment_μB_per_formula_unit": 0.0, "dimensions_of_bonding": 3, "is_polar": false, "nearest_neighbours_Å": {"Pd–H": 1.78, "Li–H": 2.01}, "neighbours": {"Li": "6 H (2 at 2.01 and 4 at 2.02 Å) [LiH₆ octahedron, angles 77 to 103°]", "Pd": "6 H at 1.78 Å [PdH₆ octahedron]", "H1": "6 Li at 2.01 Å", "H2": "1 Pd at 1.78 Å and 4 Li at 2.02 Å"}, "shortest_distances_of_other_pairs_Å": {"Li–Li": 2.84, "Li–Pd": 2.84}, "lowest_mixture_of_other_formulas": [{"formula": "LiH", "space_group": "Fm-3m", "share_of_atoms": 0.667, "formation_energy_eV_per_atom": -0.468, "structure_is_from": "the Materials Project"}, {"formula": "LiPdH2", "space_group": "I4_1/amd", "share_of_atoms": 0.267, "formation_energy_eV_per_atom": -0.39, "structure_is_from": "OQMD"}, {"formula": "H2", "share_of_atoms": 0.067}], "energy_above_that_mixture_meV_per_atom": 61}, "notes_on_the_results": {"notes": ["Through its 6 H, Li shares edges with 8 Li and 2 Pd, and corners with 6 Li (Li–H–Li 167 to 180°). Through its 6 H, Pd shares edges with 12 Li.", "Only some starts reach its moments, and DFT often gives such a metal moments that the real one lacks, so this one's may not be real.", "In its magnetic order, a distortion strains the crystal by up to 0.3%, which is averaged out in the structure that is given.", "Its Fermi level lies about 1.9 eV above a gap of about 0.8 eV, with 4 electrons between them for every 30 atoms."]}, "run_times": {"relaxation_and_ground_state": ["The learned potential PET-MAD, first guess at the structure, which DFT may not use (15 atoms): 17 s on 4 vCPUs (AMD EPYC).", "r²SCAN single point, 8 runs: from 2 s (15 atoms, 6×6×6 k-mesh, light settings) to 14 s (30 atoms, 108 k-points, spin-polarised, light settings) on 4 vCPUs, summing to 65 s.", "r²SCAN single point, 2 runs (spin-polarised): 3 s (15 atoms, 6×6×6 k-mesh, light settings) and 3 s (30 atoms, 432 k-points) on one H100 GPU.", "r²SCAN relaxation, 3 runs (15 atoms, 7×7×7 k-mesh): from 8 s (spin-polarised, 4 steps) to 10 s (6 steps) on 4 vCPUs, summing to 27 s.", "r²SCAN relaxation (30 atoms, 150 k-points, spin-polarised, 5 steps): 14 s on 16 vCPUs (AMD EPYC).", "r²SCAN single point with band energies (30 atoms, 432 k-points, bands at 90 k-points, spin-polarised): 77 s on 4 vCPUs (Intel Xeon 6975P-C).", "Together these used 16 vCPU-minutes and 6 s of an H100."]}}